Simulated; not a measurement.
{"formula": "CuMgPt2O6", "space_group": "Cmmm", "property": "relaxed structure and formation energy", "method": {"name": "r²SCAN+U (U = 3 eV on Cu)", "program": "our DFT code", "known_error": "On oxides, oxysalts and halides of mono- and divalent Cu in our tests, each left out of the fit of its elements' energies, it missed measured formation enthalpies by 0.02 eV per atom on average. Its competing phases and elements may have used any of our builds. Put on one zero, their energies agreed within 0.13 meV per atom in nine of ten, but about one magnetic run in fifty ended in another state."}, "notes": ["A learned potential took the relaxation's first steps, and DFT finished it. No distortion of lower symmetry was looked for, except any that an order of spins or orbitals brings, so the crystal may be unstable against one.", "The values with spin–orbit coupling rest on a further run, with no atom moved and the spins started along c. All the others leave it out. In our tests on six compounds, our DFT code and VASP differed by 0.01 eV per atom on average in the coupling's effect on the formation energy.", "The hull is built from a list of measured and predicted phases of these elements, in the same method. Most of those were relaxed by a learned potential and then loosely by DFT, which in a few left the potential's cell as it was.", "The energies of the metals with a U, and of O₂, F₂ and Cl₂, each have a shift that is fitted to measured formation enthalpies.", "A label such as O1 counts that element's sites, in the structure's order.", "Our list of phases has no other structure of this formula, so none was compared.", "Its gap is called direct or indirect in the zone of the magnetic cell, which is twice as large as the crystal's primitive cell and folds its bands.", "In our tests on ten oxides and oxychlorides of divalent Cu, the gap in r²SCAN with a U missed measured ones by 0.4 eV on average, and was from 1.0 too narrow to 0.4 too wide.", "r²SCAN+U can choose the wrong magnetic order, or give one to a crystal that really has none.", "Where Cu is beyond divalent, the gap and the moments can be false: r²SCAN with a U gave both to LaCuO₃, whose films are paramagnetic metals (Wang et al., arXiv:2504.07369, 2025)."], "caution": "Some of these results are doubtful; see the notes after them.", "structure": {"cell": {"a": 6.982, "b": 9.864, "c": 3.149}, "sites": [["Cu", "2a", 0, 0, 0], ["Mg", "2b", 0.5, 0, 0], ["Pt", "4f", 0.25, 0.25, 0.5], ["O", "4j", 0, 0.3542, 0.5], ["O", "8p", 0.2042, 0.1271, 0]], "relaxed_in": "r²SCAN+U (U = 3 eV on Cu)", "before_relaxation": {"source": "a guess, made by putting other elements into another crystal's structure, and relaxing or resizing it with learned potentials", "space_group": "Cmmm", "cell": {"a": 6.979, "b": 9.843, "c": 3.142}, "sites": [["Cu", "2a", 0, 0, 0], ["Mg", "2b", 0.5, 0, 0], ["Pt", "4f", 0.25, 0.25, 0.5], ["O", "4j", 0, 0.3538, 0.5], ["O", "8p", 0.203, 0.1255, 0]]}}, "values": {"formation_energy_eV_per_atom": -1.243, "energy_above_hull_meV_per_atom": 0, "band_gap_eV": 1.05, "gap_is_direct": false, "least_direct_gap_eV": 1.23, "density_g_per_cm3": 8.79, "volume_Å3_per_atom": 10.84, "magnetic_order": "antiferromagnetic", "kind_of_order_is_decided_in_this_method": true, "net_moment_μB_per_formula_unit": 0.0, "formation_energy_with_spin_orbit_eV_per_atom": -1.26, "band_gap_with_spin_orbit_eV": 1.13, "dimensions_of_bonding": 3, "is_polar": false, "nearest_neighbours_Å": {"Cu–O": 1.9, "Pt–O": 2.01, "Mg–O": 2.13}, "neighbours": {"Cu": "4 O at 1.90 Å [CuO₄ square, angles 83 to 97°]", "Mg": "8 O (4 at 2.13 and 4 at 2.42 Å) [distorted MgO₈ cube]", "Pt": "6 O (4 at 2.01 and 2 at 2.03 Å) [PtO₆ octahedron, angles 77 to 103°]", "O1": "2 Pt at 2.03 Å and 2 Mg at 2.13 Å", "O2": "1 Cu at 1.90 Å, 2 Pt at 2.01 Å and 1 Mg at 2.42 Å"}, "shortest_distances_of_other_pairs_Å": {"Cu–Cu": 3.15, "Mg–Mg": 3.15, "Pt–Pt": 3.15, "Cu–Pt": 3.41, "Mg–Pt": 3.41, "Cu–Mg": 3.49}, "lowest_mixture_of_other_formulas": [{"formula": "PtO2", "space_group": "Pnnm", "share_of_atoms": 0.45, "formation_energy_eV_per_atom": -0.724, "structure_is_from": "the Materials Project"}, {"formula": "Mg2PtO4", "space_group": "C2", "share_of_atoms": 0.35, "formation_energy_eV_per_atom": -2.094, "structure_is_by_analogy": true}, {"formula": "CuO", "space_group": "C2/c", "share_of_atoms": 0.2, "formation_energy_eV_per_atom": -0.813, "structure_is_from": "the Materials Project"}], "energy_above_that_mixture_meV_per_atom": -22}, "notes_on_the_results": {"notes": ["Through its 4 O, Cu shares edges with 2 Mg, and corners with 8 Pt. Through its 8 O, Mg shares edges with 2 Cu, 2 Mg and 8 Pt. Through its 6 O, Pt shares edges with 4 Mg and 2 Pt, and corners with 4 Cu and 2 Pt (Pt–O–Pt 119°).", "The formation energy is relative to Cu's fitted energy, hcp Mg, fcc Pt and O₂'s fitted energy.", "The relaxed crystal is itself among the listed phases, one built by analogy with a form of MgPdPt₂O₆.", "Occupations of the d shells' natural orbitals, out of 1 for each spin, with U = 3 eV on Cu: Cu, majority 0.99 × 3, 0.98, 0.97 and minority 0.99 × 3, 0.97, 0.44.", "The electrons with a U may settle in several states, and this is the lowest that a search found in this cell."]}, "run_times": {"relaxation_and_ground_state": ["The learned potential PET-MAD, first guess at the structure, which DFT may not use (10 atoms): 13 s on 4 vCPUs (AMD EPYC).", "Our DFT code, r²SCAN+U single point, 14 runs: from 6 s (10 atoms, 105 k-points, light settings) to 21 s (20 atoms, 48 k-points, spin-polarised, light settings) on 4 vCPUs (AMD EPYC), summing to 3.4 min.", "Our DFT code, r²SCAN+U single point, 3 runs (spin-polarised): from 10 s (40 atoms, 24 k-points, light settings) to 17 s (20 atoms, 180 k-points) on 16 vCPUs (AMD EPYC), summing to 42 s.", "Our DFT code, r²SCAN+U search for the lowest filling of the orbitals, 2 runs (spin-polarised, light settings): 9 s (10 atoms, 45 k-points) and 15 s (20 atoms, 16 k-points) on 4 vCPUs (AMD EPYC).", "Our DFT code, r²SCAN+U relaxation (10 atoms, 96 k-points, spin-polarised, 6 steps): 18 s on 4 vCPUs (AMD EPYC).", "Our DFT code, r²SCAN+U relaxation (10 atoms, 168 k-points, spin-polarised, 2 steps): 8 s on 16 vCPUs (AMD EPYC).", "Our DFT code, r²SCAN+U single point with band energies, 2 runs (20 atoms, 180 k-points, spin-polarised): 20 s (bands at 21 k-points) and 22 s (bands at 72 k-points) on 16 vCPUs (AMD EPYC).", "Our DFT code, r²SCAN+U single point with band energies (20 atoms, 32 k-points, bands at 11 k-points, spin-polarised): 21 s on 4 vCPUs (AMD EPYC).", "Our DFT code, r²SCAN+U+SOC single point with band energies (20 atoms, 32 k-points, bands at 11 k-points): 69 s on 16 vCPUs (AMD EPYC).", "Together these used 62 vCPU-minutes."]}}